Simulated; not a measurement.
{"formula": "CdGa4Sb4Se", "space_group": "R3m", "property": "point defect", "of": {"defect": "Li on Cd's site"}, "method": {"name": "HSE06 supercell at one k-point, with the atoms held where r²SCAN+rVV10 left them after a search in PBEsol, and corrected for its size", "program": "VASP 6.6.1, with our DFT code for the band gap and the permittivities, and pydefect 0.10.1 for the correction"}, "notes": ["Only the nearest neighbours are listed, so longer bonds may be left out.", "A shallow level's depth isn't the hybrid's own, since the model takes its mass and permittivity from the study in r²SCAN.", "The remaining notes are on the crystal's structure and ground state.", "The ground state's two gaps alone don't show whether spin–orbit coupling has inverted the bands.", "With spin–orbit coupling a gap in r²SCAN+rVV10 is usually too narrow, unless the bands are inverted, so it needn't be nearer the real one than the gap without."], "caution": "Some of these results are doubtful; see the notes after them.", "structure": {"cell": {"a": 4.312, "c": 53.007}, "sites": [["Cd", "3a", 0, 0, 0], ["Ga", "3a", 0, 0, 0.1981], ["Ga", "3a", 0, 0, 0.3986], ["Ga", "3a", 0, 0, 0.5979], ["Ga", "3a", 0, 0, 0.7982], ["Sb", "3a", 0, 0, 0.1481], ["Sb", "3a", 0, 0, 0.5479], ["Sb", "3a", 0, 0, 0.7481], ["Sb", "3a", 0, 0, 0.9478], ["Se", "3a", 0, 0, 0.3526]], "relaxed_in": "r²SCAN+rVV10", "starting_structure": "a calculated one, made by putting other elements into a structure from the Materials Project or the Crystallography Open Database and relaxing it with the learned potential PET-OMat"}, "values": {"host_band_gap_eV": 0.8, "stable_charges": [0, -1], "transition_levels": [{"charges": "0/-1", "above_valence_band_eV": 0.03, "below_conduction_band_eV": 0.77, "kind": "shallow acceptor"}]}, "ground_state": {"method": "r²SCAN+rVV10", "program": "our DFT code", "energy_above_hull_meV_per_atom": 7, "magnetic_order": "none"}, "notes_on_the_results": {"notes": ["Charges from +1 to −1 were calculated, in a supercell of 70 atoms whose images lie 11.4 Å apart. There, at one mean-value k-point, away from Γ, VASP relaxed eight defect structures with PBEsol, and then, with r²SCAN+rVV10, the best at each charge that the defect held. A relaxation stops, often at its first step in the second functional, once it is predicted to gain under 4 meV more in the first or 8 meV in the second, and that gain is counted. One that runs out of steps may have up to 50 meV left. The size correction (after Kumagai and Oba) uses a static permittivity of 13.3, from our DFT code's perturbation theory with r²SCAN. That functional gives this crystal a direct gap of only 0.47 eV, so the permittivity is a rough one, from a coarse k-mesh that avoids the points of high symmetry.", "VASP then ran HSE06 on two of the defect's structures and on the perfect cell, with the atoms held. Those are the states that were stable in r²SCAN or might become so, and the hybrid hasn't tested any other charge. The valence-band top is the perfect cell's highest level, moved by r²SCAN's step from its k-point to the true top, and the gap of 0.8 eV is HSE06's by our DFT code. These values leave out spin–orbit coupling, which narrows the ground state's gap by 0.21 eV.", "As the Fermi level rises through the gap, the defect's charge goes from 0 to −1. (0/−1) is shallow: no deeper state of its hole was found, and a hydrogen-like model with a calculated band mass of 0.35 free-electron masses binds it by roughly 0.026 eV. No positive state was found to be stable in the gap.", "Counting from the valence-band top, the study from r²SCAN+rVV10's energies, in the same gap, has (0/−1) shallow, about 0.026 eV from the valence-band top by a hydrogen-like model.", "At a charge of −1, it has 3 Se at 2.54 Å and 1 Sb at 2.78 Å, where Cd had 3 Se at 2.69 Å and 1 Sb at 2.77 Å.", "In HSE06 some of the charge is in a band at a charge of 0, so that state is left out.", "These further numbers aren't settled. A state at a charge of 0 isn't counted, since some of the charge is in a band. If it is counted, then by HSE06's own states, at 0 and −1, (0/−1) lies 0.06 eV inside the valence band. The energy of so spread a hole depends on the cell. At its one k-point, the perfect crystal's highest filled level lies 0.28 eV below the valence-band top, and the hole gains up to 0.07 eV by exchange with itself.", "The remaining notes are on the crystal's structure and ground state.", "In r²SCAN+rVV10, a gap as narrow as this crystal's is often half the real one, or less."], "on_the_method": {"known_error": "Only two deep acceptors' levels were checked, which were 0.06 and 0.13 eV deeper than measured."}}, "run_times": {"this_property": ["Our DFT code, r²SCAN single point, 2 runs (10 atoms): 5 s (49 k-points) and 10 s (169 k-points) on 4 vCPUs (AMD EPYC 9R45).", "Our DFT code, r²SCAN single point with band energies, 2 runs (10 atoms, 100 k-points): 11 s (bands at 20 k-points) and 19 s (bands at 55 k-points) on 4 vCPUs.", "Our DFT code, HSE06 single point with band energies (10 atoms, 64 k-points, bands at 3 k-points): 2.7 min on 16 vCPUs (AMD EPYC).", "Our DFT code, r²SCAN single point with band energies (10 atoms, 100 k-points, bands at 4 k-points): 11 s on 4 vCPUs (AMD EPYC).", "Our DFT code, r²SCAN DFPT permittivity and Born charges with their ground state (10 atoms, 25 k-points): 5.5 min on 4 vCPUs (AMD EPYC).", "Our DFT code, r²SCAN DFPT Γ-point phonons with their ground state (10 atoms, 25 k-points): 6.0 min on 16 vCPUs (AMD EPYC).", "pydefect, finite-size charge corrections, 8 runs: 2 to 4 s each on 4 vCPUs, summing to 24 s.", "Its runs, timed or not, include those on the perfect crystal, and the semilocal search for the defect's structures."]}}